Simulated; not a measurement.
{"formula": "PbZnMnF6", "space_group": "P-31c", "property": "band gap", "method": {"name": "HSE06, without phonons or spin–orbit coupling, but for the values that name the coupling", "program": "dft", "known_error": "In our tests on 44 magnetic insulators of 3d metals, HSE06 missed the measured gap, mostly an edge of absorption, by 0.7 eV on average, and was usually too wide."}, "notes": ["The least direct gap is taken within one spin.", "HSE06's band edges were sought on its k-mesh, at points where the ground state's bands lie at or near their edges, and where its own levels pointed to a narrower gap. So a place that symmetry doesn't fix is usually taken from those bands, and is only rough.", "Excitations within a partly filled d shell can absorb light far below this gap.", "That is with the moments along c, and is only an estimate, since a magnet's band edges may be other states in the two methods.", "Coordinates of k are in the reciprocal axes of the conventional cell.", "The remaining notes are on the crystal's structure and ground state.", "r²SCAN+U can choose the wrong magnetic order, or give one to a crystal that really has none."], "caution": "The crystal's structure or ground state is in some doubt; see the notes after the results.", "values": {"band_gap_eV": 4.49, "gap_type": "indirect", "valence_top_at": "near k = (0.66, −0.32, 0.39)", "conduction_bottom_at": "Γ", "least_direct_gap_eV": 4.7, "least_direct_gap_at": "Γ", "band_gap_with_spin_orbit_eV": 4.18, "sizes_of_the_largest_moments_within_atomic_spheres_μB": {"Mn": 4.28}}, "structure": {"cell": {"a": 5.47, "c": 10.389}, "sites": [["Pb", "2b", 0, 0, 0], ["Zn", "2c", "1/3", "2/3", 0.25], ["Mn", "2d", "2/3", "1/3", 0.25], ["F", "12i", 0.0116, 0.3695, 0.1422]], "relaxed_in": "r²SCAN+U (U = 1.7 eV on Mn)", "starting_structure": "a calculated one from the Alexandria database"}, "ground_state": {"method": "r²SCAN+U", "program": "dft", "energy_above_hull_meV_per_atom": 22, "band_gap_eV": 3.41, "band_gap_with_spin_orbit_eV": 3.1, "magnetic_order": "ferromagnetic", "kind_of_order_is_decided_in_this_method": false}, "notes_on_the_results": {"notes": ["Both edges belong to the majority spin.", "The gap with spin–orbit coupling is HSE06's, less the 0.31 eV that the coupling takes from the gap in r²SCAN+U on this structure.", "The remaining notes are on the crystal's structure and ground state.", "The magnetic order is undecided, since the lowest states are too close to rank with confidence.", "The gap depends on the order: in r²SCAN+U and on the same k-points, another state, with opposed spins and no net moment, has a gap that is 0.18 eV wider."]}, "run_times": {"this_property": ["HSE06 single point with band energies (18 atoms, 32 k-points, bands at 1 k-point, spin-polarised): 77 s on 16 vCPUs (Intel Xeon)."]}}